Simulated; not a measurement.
{"property": "core-level binding energies and their shifts (XPS)", "surface": "Si(100)-(2×1), with one Cl on each dimer atom", "species": "HfBr4 (hafnium tetrabromide), after a reaction on the surface. It is split into Br3ClHf (with Cl from the slab, with no bond to the surface) and Br (bonded to the surface's Si). Within the adsorbate 1 Br–Hf bond opened. Within the slab 1 Si–Cl bond opened.", "structure_from": "r²SCAN+rVV10 in our DFT code relaxed it, after a search with a learned potential. That search was for the whole adsorbate and met this product on the way, so other products may lie lower, and the barrier to it wasn't calculated. In that functional it lies at -0.43 eV from the clean slab and the free adsorbate.", "series": ["Core levels of the products of the adsorption of compounds of Hf on Si(100)-(2×1), with one Cl on each dimer atom, changing the ligands", "Core levels of the products of the adsorption of the compounds MBr4 on Si(100)-(2×1), with one Cl on each dimer atom, changing the central atom M", "Core levels of the products of the adsorption of HfBr4 on Si(100), changing how the surface is ended"], "slab": "The slab was cut from the bulk crystal, with 7 atomic layers and an H-capped back. The lowest 2 layers and their H are held. Here its cell has 56 Si, 16 H, 8 Cl, Hf and 4 Br in all, on 1.18 nm², which makes 0.85 of the added species per nm².", "definition": "A binding energy is the energy that takes one electron out of that atom's core shell, with the other electrons relaxed and the nuclei held, as in the main line of an X-ray photoelectron spectrum (XPS). It counts from the clean face's vacuum level, with the substrate's own lines held where they are on the clean face, as spectra are aligned in practice. A measured spectrum counts from the sample's Fermi level, and so lies several eV lower, so it's the distances between the lines here, the substrate's included, that compare with one. A shift is this line less the other, so that a positive one is a higher binding energy. Its initial-state part is the change in the depth of the shell's Kohn–Sham level without a hole, and its final-state part is the rest, which is negative where the hole is better screened. Satellites, multiplets and vibrations are left out.", "method": "Plane-wave PAW DFT in VASP 6.6.1, in r²SCAN, HSE06 and PBEsol, all on that one structure, with a cutoff of 450 eV, real-space projectors, Gaussian smearing of 0.05 eV, a shifted 2×2 mesh, and the Coulomb kernel cut off across the vacuum. The PAW files are Si_GW, H, Cl_GW, Hf_sv_GW and Br_GW. Each energy is the difference of two self-consistent total energies, with and without the hole (ΔSCF). The hole is spherical and has no spin, and the rest of the core is frozen. The runs have no spin. The electron leaves the slab. Our own classical correction turns the thin slab, with a hole in every cell, into a thick solid with one hole. It treats the hole as a charge in a layered dielectric (after Komsa and Pasquarello, Phys. Rev. Lett. 110, 095505, 2013), whose permittivity is the slab's own answer to a field in r²SCAN. With a hole the bands' fillings are held, with few or no empty bands, so VASP's warnings of too few bands and of their order are expected. The energy is minimised until a step gains under 3 meV, or for at most 16 steps (twice, if those still gain over 30), in PBEsol from the ground state's orbitals, and then in each other functional from the last one's. That aims at the state which grows out of the ground state, though where the hole pulls an empty level down, electrons can drift into it. HSE06 took one point of that mesh, plus r²SCAN's change from there to the whole mesh. Charges are Bader's, from critic2, and count the hole's own. They're only a rough guide to a shift, since a hole makes its atom's basin swell, and the border between two atoms of one element moves easily. So a species' gain of Bader electrons overstates what the hole draws from the slab, most of all where its atom is bonded to the surface. A bond here is a distance within about 0.4 Å of the sum of two covalent radii.", "scale": "The calculation gives only differences, so each functional is made to match one measured line of each element, which no shift depends on: Hf 4f7/2 at 14.2 eV from the Fermi level in hafnium (as given by the X-Ray Data Booklet), with HSE06 made to match r²SCAN on HfCl4 gas instead; Br 3d5/2 at 77.36 eV in HBr gas (as given by Beach, 1985); Si 2p3/2 at 107.1 eV in SiH4 gas (our estimate from the 107.3 eV that Ozaki et al., 2016 give for Si 2p, which we take for the doublet's centre); Cl 2p3/2 at 207.39 eV in HCl gas (as given by Beach, 1985). ", "known_errors": "Our lab check was on bare and ended faces of Si, Ge, diamond and SiC, small organic molecules on Si and Ge, and bare III–V faces. r²SCAN missed 31 measured shifts between two lines of one element in one sample by 0.12 eV on average, or 25% of their mean size (HSE06 by 0.12 eV and PBEsol by 0.14 eV), and by 0.6 at most, and had the right sign in 24 of the 25 of 0.2 eV or more. It missed 6 distances between lines of unlike elements by 0.17 eV on average, or 0.06% (HSE06 by 0.16 eV and PBEsol by 0.24 eV), and by 0.3 at most. In a change of those from one species or surface to another it missed by 0.23 eV, or 25% of the changes' mean size. That met our own marks. It had no case like this one, with such a species on this sort of substrate, so these values' errors may be larger. A transition metal's own line in a compound is less sure: r²SCAN missed 6 measured shifts of Ti, Cr, Fe and Co between gases by 0.45 eV on average, or 18% (HSE06 by 0.30 eV). The scale of Hf is set in a metallic crystal, and carries over to other materials less well. On such scales r²SCAN's binding energies of gases were off from measurements by -0.1 to +0.1 eV for Sn, -1.2 to -0.3 eV for Ti, -1.1 to -0.3 eV for Cr, +0.3 to +0.4 eV for Fe and +0.2 to +0.9 eV for Co (at most 0.3%), and no other element was tested. A distance between such a line and another element's has that error too, and shifts between like compounds should be surer. On the molecules by which we chose the PAW files, r²SCAN's shifts differed on average from those of all-electron PySCF, whose whole core relaxes, by 0.04 eV for Hf (2%; 3 molecules; 0.25 eV in the final-state part alone), 0.08 eV for Br (3%; 4 molecules; 0.01 eV in the final-state part alone), 0.18 eV for Si (7%; 6 molecules; 0.11 eV in the final-state part alone) and 0.09 eV for Cl (3%; 7 molecules; 0.03 eV in the final-state part alone). In tests on a few insulators and semiconductors, a line moved by 0.03 eV on average and 0.16 at most with the holes twice as far apart, at the same coverage (21 holes, in PBEsol); by 0.03 eV on average and 0.10 at most with a thicker slab (9 holes, in PBEsol); by 0.01 eV on average and 0.08 at most with a finer k-mesh (15 holes, in PBEsol); by 0.03 eV on average and 0.13 at most with a cutoff of 600 eV and exact projectors (9 holes, in r²SCAN). No shift of a surface species from a free molecule was checked against measurements, and such a one also has the error of the face's vacuum level. The lines are for this coverage, and include the field of the species in the other cells. In three PBEsol tests outside metals, a quarter of the coverage moved a line by 0.14 to 0.37 eV, or 14 to 27% of the species' change to the vacuum level. A line also depends on its structure: bonds 0.02 Å shorter moved one molecule's Hf 4f by 0.22 eV.", "substrate": {"about": "Its own lines are of a hole on one atom near the clean slab's middle, which is only 6 Å under its outermost atoms, moved by their initial-state shifts to the mean of that element's atoms there.", "binding_energy_eV": {"Si 2p3/2": {"r²SCAN": 104.93, "HSE06": 105.07, "PBEsol": 105.01}}, "standard_deviation_of_those_atoms'_levels_in_r²SCAN_eV": {"Si": 0.14}, "electronic_permittivity_in_the_slab's_middle_in_r²SCAN": 11.5, "change_of_the_vacuum_level_from_the_clean_face's_in_r²SCAN_eV": 0.04}, "lines": [{"line": "Hf 4f7/2", "atom": "Hf1", "which_is": "Hf in Br3Hf, bonded to 3 Br, and to Cl of the surface", "atoms_like_it_with_itself": 1, "bond_lengths_ang": {"Br": [2.45, 2.45, 2.45], "surface Cl": [2.3]}, "height_over_the_clean_face's_outermost_heavy_atom_ang": 3.7, "binding_energy_eV": {"r²SCAN": 22.91, "HSE06": 22.92, "PBEsol": 22.49}, "shifts": [{"from": "free HfBr4's Hf bonded to 4 Br", "eV": {"r²SCAN": -0.97, "HSE06": -0.96, "PBEsol": -1.0}, "initial-state_part_in_r²SCAN_eV": -0.05, "final-state_part_in_r²SCAN_eV": -0.92}], "in_r²SCAN": {"bader_charge_without_and_with_the_hole_e": [2.19, 2.1], "species'_gain_of_bader_electrons_with_the_hole": 0.3, "correction_for_the_hole's_images_already_included_eV": 3.69}}, {"line": "Br 3d5/2", "atom": "Br2", "which_is": "Br, bonded to Si of the surface", "atoms_like_it_with_itself": 1, "bond_lengths_ang": {"surface Si": [2.22]}, "height_over_the_clean_face's_outermost_heavy_atom_ang": 0.2, "binding_energy_eV": {"r²SCAN": 74.66, "HSE06": 74.68, "PBEsol": 74.59}, "shifts": [{"from": "free HfBr4's Br bonded to Hf", "eV": {"r²SCAN": -1.51, "HSE06": -1.52, "PBEsol": -1.59}, "initial-state_part_in_r²SCAN_eV": 0.19, "final-state_part_in_r²SCAN_eV": -1.7}], "in_r²SCAN": {"bader_charge_without_and_with_the_hole_e": [-0.64, 0.03], "species'_gain_of_bader_electrons_with_the_hole": 0.26, "correction_for_the_hole's_images_already_included_eV": 2.93}}, {"line": "Br 3d5/2", "atom": "Br3", "which_is": "Br in Br3Hf, bonded to Hf", "atoms_like_it_with_itself": 3, "bond_lengths_ang": {"Hf": [2.45]}, "height_over_the_clean_face's_outermost_heavy_atom_ang": 6.1, "binding_energy_eV": {"r²SCAN": 75.29, "HSE06": 75.33, "PBEsol": 75.27}, "shifts": [{"from": "free HfBr4's Br bonded to Hf", "eV": {"r²SCAN": -0.89, "HSE06": -0.88, "PBEsol": -0.91}, "initial-state_part_in_r²SCAN_eV": -0.05, "final-state_part_in_r²SCAN_eV": -0.84}], "in_r²SCAN": {"bader_charge_without_and_with_the_hole_e": [-0.54, 0.16], "species'_gain_of_bader_electrons_with_the_hole": 0.16, "correction_for_the_hole's_images_already_included_eV": 3.89}}, {"line": "Si 2p3/2", "atom": "Si4", "which_is": "surface Si bonded to 3 Si, and to Br of the species", "atoms_like_it_with_itself": 1, "bond_lengths_ang": {"Si": [2.36, 2.36, 2.42], "species Br": [2.22]}, "height_over_the_clean_face's_outermost_heavy_atom_ang": -1.9, "binding_energy_eV": {"r²SCAN": 105.71, "HSE06": 105.86, "PBEsol": 105.7}, "shifts": [{"from": "the substrate's own line", "eV": {"r²SCAN": 0.78, "HSE06": 0.79, "PBEsol": 0.69}, "initial-state_part_in_r²SCAN_eV": 0.6, "final-state_part_in_r²SCAN_eV": 0.18}], "in_r²SCAN": {"bader_charge_without_and_with_the_hole_e": [0.6, -0.71], "correction_for_the_hole's_images_already_included_eV": 2.78}}, {"line": "Cl 2p3/2", "atom": "Cl5", "which_is": "surface Cl bonded to Hf of the species", "atoms_like_it_with_itself": 1, "bond_lengths_ang": {"species Hf": [2.3]}, "height_over_the_clean_face's_outermost_heavy_atom_ang": 2.7, "binding_energy_eV": {"r²SCAN": 204.79, "HSE06": 204.81, "PBEsol": 204.76}, "in_r²SCAN": {"bader_charge_without_and_with_the_hole_e": [-0.58, 0.1], "correction_for_the_hole's_images_already_included_eV": 3.59}}], "agreement_of_the_functionals": {"shifts_whose_sign_they_agree_on": 4, "shifts_whose_sign_they_disagree_on": 0, "their_mean_span": "0.06 eV, or 6% of the shifts' mean size"}, "clean_face's_top_atoms'_binding_energies_in_r²SCAN_eV": ["Cl bonded to Si, 0.0 Å deep: 204.56", "Si bonded to Cl and 3 Si, 1.9 Å deep: 105.80", "Si bonded to 4 Si, 3.2 Å deep: 104.85"], "structure": {"about": "In Å, with z along the outward normal. The atoms with lines are numbered, and the rest of the species and the slab's nearest atoms follow.", "cell_ang": [[10.872, 0.0, 0.0], [0.0, 10.872, 0.0], [0.0, 0.0, 27.0]], "atoms": ["Hf1 0.00 0.00 0.00", "Br2 -3.23 -1.89 -3.53", "Br3 0.18 -0.30 2.42", "Si4 -2.70 -2.44 -5.62", "Cl5 -0.38 -2.06 -0.95", "Br 2.11 0.93 -0.83", "Br -1.88 1.50 -0.46", "Si -1.78 -0.64 -6.84", "Si -4.50 -3.36 -6.83", "Si -0.99 -4.15 -5.62", "Si -3.20 -4.65 -8.31", "Si -0.48 -1.94 -8.31"]}, "run_times": ["the ground state of a slab in VASP, in PBEsol and then r²SCAN, with its answer to a field (85 atoms): 639 s on 16 vCPUs (Intel Xeon).", "the ground state of a slab in VASP, in PBEsol and then r²SCAN and then HSE06 (85 atoms): 1,008 s on 16 vCPUs (AMD EPYC).", "a core hole of a slab in VASP, in PBEsol and then r²SCAN, 5 runs (85 atoms): 225 to 487 s each on 16 vCPUs (AMD EPYC, Intel Xeon).", "a core hole of a slab in VASP, in PBEsol and then r²SCAN and then HSE06, 5 runs (85 atoms): 651 to 787 s each on 16 vCPUs (AMD EPYC)."]}